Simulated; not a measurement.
{"formula": "BaSrO2", "space_group": "P4/mmm", "property": "elastic stiffness", "method": {"name": "r²SCAN, from the stresses under strains of about 1% with the atoms relaxed, at 0 K", "program": "dft", "known_error": "In our tests of r²SCAN on semiconductors and insulators without moments, the bulk modulus was typically 6% from the measured one (167 crystals), and the shear modulus 4%, mostly too high (57)."}, "notes": ["The constants are the independent ones, in Voigt's notation, with x along a and y in the plane of a and b.", "The first three moduli are a polycrystal's, as Hill's means of Reuss's and Voigt's bounds, and they give the sound speeds and the Debye temperature. The hydrostatic bulk modulus is a single crystal's, in the limit of zero pressure. The minimum conductivity is Cahill's estimate of what vibrations alone would carry in the same solid fully disordered, at high temperature, and isn't the crystal's.", "An elastically stable crystal can still have unstable vibrations.", "The remaining notes are on the crystal's structure and ground state.", "The gap in r²SCAN is typically 20 to 30% too narrow, by our tests."], "caution": "The crystal's structure or ground state is in some doubt; see the notes after the results.", "values": {"bulk_modulus_GPa": 82.9, "shear_modulus_GPa": 45.6, "young_modulus_GPa": 116, "poisson_ratio": 0.27, "elastically_stable": true, "elastic_constants_GPa": {"C11": 142, "C12": 57.6, "C13": 48.7, "C33": 152, "C44": 42.5, "C66": 50.5}, "density_g_per_cm3": 5.51, "hydrostatic_bulk_modulus_GPa": 82.9, "bulk_modulus_bounds_GPa": [82.9, 82.9], "shear_modulus_bounds_GPa": [45.4, 45.8], "universal_anisotropy_index": 0.04, "bulk_over_shear_modulus": 1.82, "young_moduli_along_x_y_z_GPa": [112, 112, 128], "linear_compressibilities_along_x_y_z_per_TPa": [4.04, 4.04, 3.99], "longitudinal_sound_speed_km_per_s": 5.11, "transverse_sound_speed_km_per_s": 2.88, "mean_sound_speed_km_per_s": 3.2, "debye_temperature_K": 355, "minimum_lattice_thermal_conductivity_W_per_m_K": 0.84}, "structure": {"cell": {"a": 3.8, "c": 5.368}, "sites": [["Ba", "1a", 0, 0, 0], ["Sr", "1d", 0.5, 0.5, 0.5], ["O", "1b", 0, 0, 0.5], ["O", "1c", 0.5, 0.5, 0]], "relaxed_in": "r²SCAN", "starting_structure": "a calculated one from the Materials Project"}, "ground_state": {"method": "r²SCAN", "program": "dft", "energy_above_hull_meV_per_atom": 52, "magnetic_order": "none"}, "notes_on_the_results": {"notes": ["The remaining notes are on the crystal's structure and ground state.", "Another structure of this formula, one from the Materials Project in space group R-3m, lies 29 meV per atom below the crystal."]}, "run_times": {"this_property": ["r²SCAN relaxation in a fixed cell for the elastic constants, 4 runs (4 atoms, 256 k-points, 1 step): 7 to 9 s each on 4 vCPUs (AMD EPYC), summing to 31 s."]}}